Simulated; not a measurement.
{"formula": "TcAl6", "space_group": "Cmcm", "property": "Seebeck coefficient against doping and temperature", "of": {"carriers": "holes"}, "method": {"name": "Boltzmann equation at a constant relaxation time, on r²SCAN's bands with spin–orbit coupling", "program": "The DFT code and BoltzTraP2 26.3.1", "known_error": "In our tests on six undoped semimetals at 300 K, it had the wrong sign in four, and missed the measured coefficients by 9 to 177 μV/K. In later tests with the DFT code on ScAs and WSi₂, whose bands overlap by over 1 eV, it had the right signs, and missed their small coefficients by up to 7 μV/K. Our only test on a doped crystal whose bands overlap by over 0.1 eV in r²SCAN was Cu₃SbSe₄, which is really a semiconductor, and there it missed measured coefficients by up to 340 μV/K."}, "notes": ["Each mass is that of one parabolic band with as many holes and the same conductivity or Seebeck coefficient. Those are of the holes alone, and count the undoped crystal's own among them. The Seebeck mass is null where no such band was found.", "The values without an axis are for grains of all orientations side by side.", "While one sign of carrier conducts, the coefficient depends on how the relaxation time changes with energy, and not on its length. The second set of values has scattering in proportion to the density of states, which in doped crystals missed measurements by more, nearly always falling short, and sometimes had the wrong sign. Among undoped semimetals it had the measured sign in CoSi, NbP, NbAs, TaAs and ScAs, but on r²SCAN's bands not in Fe₂VAl.", "Doping only moves the Fermi level in the static crystal's bands, which is crude at 10²¹ per cm³. Phonon drag and polarons are left out, and whether the crystal can be so doped or so heated isn't calculated."], "caution": "Some of these results are doubtful; see the notes after them.", "values": {"seebeck_coefficient_microvolt_per_K": null}, "structure": {"cell": {"a": 7.585, "b": 6.549, "c": 8.958}, "sites": [["Tc", "4c", 0, 0.0423, 0.25], ["Al", "8e", 0.1761, 0, 0], ["Al", "8f", 0, 0.3652, 0.1002], ["Al", "8g", 0.1815, 0.7083, 0.25]], "relaxed_in": "r²SCAN", "starting_structure": "a calculated one from the Materials Project"}, "ground_state": {"method": "r²SCAN", "program": "dft", "energy_above_hull_meV_per_atom": 14, "magnetic_order": "none"}, "notes_on_the_results": {"notes": ["The interpolation misses further points by about 15 meV, which is more than our check allows. So the figures are only a guide, and aren't counted as this crystal's values.", "The undoped crystal's own electrons and holes change the coefficient by 10 μV/K or more up to 10²¹ per cm³ at 300 K, up to 10²¹ at 600 K and up to 10²¹ at 900 K, and the second set's often at heavier doping and lower temperature too. Those values, of which some even have their sign reversed, hang on the overlap, and on giving electrons and holes the same relaxation time.", "The bands have an overlap of 1.56 eV, against an overlap of 1.50 eV without spin–orbit coupling. A narrow gap or an overlap can change much with the method, and these results with it.", "Within 0.3 eV of their top, the valence bands have maxima at a point near k = (0, 0.64, 0.5) (2 valleys) and at the zone-boundary point k = (0.5, 0.5, 0.5) (2 valleys, 0.24 eV lower). Here k is in the reciprocal axes of the conventional cell. Valleys with a barrier of under 15 meV between them count as one.", "BoltzTraP2 interpolated the bands from 781 k-points that symmetry leaves distinct, and misses further points in and around the overlap by about 15 meV.", "If the real crystal has a gap, even HSE06 may leave it too narrow or closed, since the structure was relaxed without one, which can move the bonds that set it.", "The undoped values hang on the overlap, and the coefficient above all on the assumption that electrons and holes have the same relaxation time.", "No doping that was calculated gives the coefficient the carriers' own sign, so they have no power factor."]}, "run_times": {"this_property": ["r²SCAN+SOC single point with band energies, 4 runs (14 atoms, 256 k-points): from 15 s (bands at 42 k-points) to 39 s (bands at 246 k-points) on 16 vCPUs (AMD EPYC), summing to 2.0 min.", "BoltzTraP2, band interpolation and Boltzmann transport (14 atoms, 14 bands, 781 irreducible k-points): 20 s on 4 vCPUs (AMD EPYC).", "BoltzTraP2, band interpolation and search for valleys (14 atoms, 14 bands, 781 irreducible k-points): 15 s on 4 vCPUs (AMD EPYC).", "Together these used 34 vCPU-minutes."]}}